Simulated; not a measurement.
{"formula": "Cs2PtBr4", "space_group": "P4/mmm", "property": "band gap under pressure", "method": {"name": "r²SCAN+rVV10, from cells of slightly less and more volume with the shape and atoms relaxed, at 0 K", "program": "dft", "known_error": "In our tests of r²SCAN on nine mostly stiff crystals without moments, the gap's dE/d ln V was on average 1.0 eV from the measured one and its dE/dP 7 meV per GPa, though a soft crystal's error per GPa can be many times that."}, "notes": ["The slopes leave out spin–orbit coupling, which can change them.", "The remaining notes are on the crystal's structure and ground state.", "In our tests on compounds of Rh, Ir, Pd, Pt or Au with oxygen or a halogen, the gap in r²SCAN+rVV10 was typically 30 to 50% narrower than HSE06's, which may itself be too wide.", "With spin–orbit coupling a gap in r²SCAN+rVV10 is usually too narrow, so it needn't be nearer the real one than the gap without."], "caution": "Some of these results are doubtful; see the notes after them.", "values": {"gap_slope_with_pressure_meV_per_GPa": -69.1, "gap_slope_with_log_volume_eV": 0.81, "least_direct_gap_slope_with_log_volume_eV": 0.81, "hydrostatic_bulk_modulus_GPa": 11.8}, "structure": {"cell": {"a": 7.59, "c": 4.9}, "sites": [["Cs", "2e", 0, 0.5, 0.5], ["Pt", "1a", 0, 0, 0], ["Br", "4j", 0.2286, 0.2286, 0]], "relaxed_in": "r²SCAN+rVV10", "starting_structure": "a calculated one, made by putting other elements into a structure from the Materials Project or the Crystallography Open Database and relaxing it with the learned potential PET-OMat"}, "ground_state": {"method": "r²SCAN+rVV10", "program": "dft", "energy_above_hull_meV_per_atom": 68, "band_gap_eV": 1.94, "band_gap_with_spin_orbit_eV": 1.62, "magnetic_order": "none"}, "notes_on_the_results": {"notes": ["With 2% less and more volume (steps of 0.02 in ln V), and the shape and atoms relaxed, the pressure changes by +0.25 and −0.22 GPa, which is a bulk modulus of 11.8 GPa. Each 1% of volume changes a by 0.42% and c by 0.15%.", "The r²SCAN+rVV10 gap changes by −17 meV when squeezed and by +16 meV when stretched, so dE/d ln V is 0.81 eV and dE/dP is −69.1 meV per GPa.", "The gap stays direct, so the least direct gap has nearly the same slope.", "A slope of under 1 eV in the volume is within the method's error, so even its sign is unsure."]}, "run_times": {"this_property": ["r²SCAN+rVV10 relaxation in a fixed cell, 5 runs (7 atoms, 128 k-points): from 3 s (1 step) to 6 s (3 steps) on 16 vCPUs (AMD EPYC), summing to 20 s.", "r²SCAN+rVV10 single point with band energies, 3 runs (7 atoms, 45 k-points, bands at 31 k-points): 8 to 10 s each on 4 vCPUs (AMD EPYC), summing to 28 s.", "Together these used 7.2 vCPU-minutes."]}}